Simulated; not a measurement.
{"formula": "AgSO4", "space_group": "C2/c", "property": "Bader charges", "method": {"name": "r²SCAN, with Bader's analysis of the density", "program": "our DFT code", "known_error": "In our tests on over 100 crystals, our DFT code's and VASP's mean charges of an element differed by 0.01 e in the median, and by about 0.3 e at most, in perchlorates, where our DFT code's match a calculation with all the electrons."}, "notes": ["A Bader charge is not an oxidation state: in a salt it's usually smaller, and in an alloy it also counts how the atoms share the space.", "Our own script averages the atoms' charges, and gives any maximum of the density on a bond between two like atoms of a non-metal or metalloid to those atoms.", "The remaining notes are on the crystal's structure and ground state.", "r²SCAN can choose the wrong magnetic order, or give one to a crystal that really has none."], "caution": "The crystal's structure or ground state is in some doubt; see the notes after the results.", "values": {"mean_charges_e": {"Ag": 1.15, "S": 4.05, "O": -1.3}, "mean_basin_volumes_Å3": {"Ag": 17.1, "S": 3.5, "O": 14.5}}, "structure": {"cell": {"a": 13.017, "b": 13.772, "c": 9.507, "beta": 132.32}, "sites": [["Ag", "4a", 0, 0, 0], ["Ag", "4b", 0, 0.5, 0], ["Ag", "4c", 0.25, 0.25, 0], ["Ag", "4d", 0.25, 0.25, 0.5], ["S", "8f", 0.0285, 0.2356, 0.0556], ["S", "8f", 0.2294, 0.4764, 0.96], ["O", "8f", 0.0589, 0.2621, 0.9362], ["O", "8f", 0.0839, 0.1378, 0.1418], ["O", "8f", 0.0946, 0.3052, 0.2153], ["O", "8f", 0.1243, 0.2415, 0.5734], ["O", "8f", 0.133, 0.4282, 0.7718], ["O", "8f", 0.155, 0.4589, 0.4906], ["O", "8f", 0.1696, 0.0402, 0.5195], ["O", "8f", 0.1962, 0.1019, 0.894]], "relaxed_in": "r²SCAN", "starting_structure": "a calculated one from the Materials Cloud three-dimensional crystals database, as copied in the data set Massive Atomic Diversity"}, "ground_state": {"method": "r²SCAN", "program": "our DFT code", "energy_above_hull_meV_per_atom": 0, "magnetic_order": "ferrimagnetic"}, "notes_on_the_results": {"notes": ["The remaining notes are on the crystal's structure and ground state.", "Its opposed Ag moments are equal, as in an antiferromagnet, and it counts as ferrimagnetic only because no symmetry relates their sites.", "Without a U, the gap in r²SCAN of a compound with moments on an open d shell can be several times too narrow."]}, "run_times": {"this_property": ["Our DFT code, r²SCAN single point with Bader charges (48 atoms, 4×4×4 k-mesh, spin-polarised): 1.7 min on 16 vCPUs (AMD EPYC)."]}}